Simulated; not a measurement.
{"formula": "SrGa2As2", "space_group": "P2/m", "property": "electronic permittivity and Born charges", "method": {"name": "HSE06 perturbation theory, with the ions held, on the structure from r²SCAN", "program": "dft", "known_error": "In our tests of HSE06 on 19 crystals without moments, the electronic permittivity was typically 2% from the measured one, and at worst 35% too low."}, "notes": ["The structure's stability wasn't tested in HSE06."], "caution": "Some of these results are doubtful; see the notes after them.", "structure": {"cell": {"a": 9.621, "b": 4.056, "c": 12.559, "beta": 95.84}, "sites": [["Sr", "1a", 0, 0, 0], ["Sr", "1g", 0.5, 0, 0.5], ["Sr", "2n", 0.2011, 0.5, 0.2758], ["Ga", "2m", 0.1077, 0, 0.5633], ["Ga", "2m", 0.4, 0, 0.0533], ["Ga", "2n", 0.196, 0.5, 0.8238], ["Ga", "2n", 0.3932, 0.5, 0.7198], ["As", "2m", 0.0522, 0, 0.7576], ["As", "2m", 0.4504, 0, 0.2536], ["As", "2n", 0.244, 0.5, 0.0236], ["As", "2n", 0.2594, 0.5, 0.5343]], "relaxed_in": "r²SCAN", "starting_structure": "a calculated one from the Materials Project"}, "values": {"electronic_permittivity": null, "refractive_index": null, "principal_refractive_indices": null, "birefringence": null, "reflectance_below_the_gap": null, "electronic_polarisability_Å3_per_formula_unit": null, "electronic_permittivity_tensor": null, "born_charges_e": null}, "ground_state": {"method": "r²SCAN", "program": "dft", "energy_above_hull_meV_per_atom": 0, "magnetic_order": "none"}, "notes_on_the_results": {"notes": ["The numbers that follow are only as calculated, and are too unsure to count as results. The response to a field didn't converge with the k-points of our usual mesh, and no finer one was run.", "Electronic permittivity ε∞, with the ions held: 10.71 along b, and from 9.89 to 10.59 in the plane of a and c, with a mean of 10.39. Well below the gap and above the vibrations, the mean gives a refractive index of 3.224, and the birefringence is 0.128.", "Born charges in e, as means over directions, with their range over an element's sites: Sr +2.53 to +2.85, Ga +1.60 to +1.82, As −3.07 to −3.00.", "Where the gap without exact exchange is narrow or closed, as it is here, HSE06's electronic permittivity can be far off.", "The remaining notes are on the crystal's structure and ground state.", "At its size, the gap in r²SCAN is typically 20 to 40% too narrow, by our tests, and can be under half the real one."]}, "run_times": {"this_property": ["HSE06 single point (20 atoms, 20 k-points): 58 s on 16 vCPUs (Intel Xeon).", "HSE06 DFPT permittivity and Born charges with their ground state (20 atoms, 20 k-points): 47 min on 32 vCPUs (Intel Xeon).", "Together these used 26 vCPU-hours."]}}